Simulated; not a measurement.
{"formula": "Ir3Te2Se6", "space_group": "R-3", "property": "Bader charges", "method": {"name": "r²SCAN, with Bader's analysis of the density", "program": "our DFT code", "known_error": "In our tests on over 100 crystals, our DFT code's and VASP's mean charges of an element differed by 0.01 e in the median, and by about 0.3 e at most, in perchlorates, where our DFT code's match a calculation with all the electrons."}, "notes": ["A Bader charge is not an oxidation state: in a salt it's usually smaller, and in an alloy it also counts how the atoms share the space.", "Our own script averages the atoms' charges, and gives any maximum of the density on a bond between two like atoms of a non-metal or metalloid to those atoms.", "Electrons between the atoms, as in an electride, count as an atom's unless the density has a maximum there.", "The values leave out spin–orbit coupling."], "structure": {"cell": {"a": 8.954, "c": 10.286}, "sites": [["Ir", "9d", 0.5, 0, 0.5], ["Te", "6c", 0, 0, 0.1347], ["Se", "18f", 0.0106, 0.2659, 0.3741]], "relaxed_in": "r²SCAN", "starting_structure": "a calculated one, made by putting other elements into a structure from the Materials Project or the Crystallography Open Database and relaxing it with the learned potential PET-OMat"}, "values": {"mean_charges_e": {"Ir": 0.0, "Te": 0.36, "Se": -0.12}, "mean_basin_volumes_Å3": {"Ir": 18.3, "Te": 22.5, "Se": 23.0}}, "ground_state": {"method": "r²SCAN", "program": "our DFT code", "energy_above_hull_meV_per_atom": 42, "magnetic_order": "none"}, "run_times": {"this_property": ["Our DFT code, r²SCAN single point with Bader charges (11 atoms, 432 k-points): 13 s on 16 vCPUs (AMD EPYC)."]}}